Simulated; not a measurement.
{"material": "amorphous Zr₂Al₂O₇", "defect": "interstitial O", "method": "These results are calculated by density functional theory, in the hybrid HSE06 unless a key names another functional. The film is modelled by 6 periodic cells, with no surface, which were chosen from 8 for a low energy and a wide gap. First the learned potential PET-MAD-S 1.6 quenched them from the melt at about 60 K/ps, with springs to keep hot anions from pairing. r²SCAN then aged each by keeping whichever of over 100 local disturbances lowered it, and r²SCAN+rVV10 relaxed it to zero stress. Plain r²SCAN then relaxed its atoms once more. Each site is a random hollow of a cell. The film only relaxes about the defect, and isn't melted or annealed with it. The search can move the defect by a bond or more, and to another place at each charge. Our plane-wave PAW DFT code relaxed each charge at fixed volume and spin, first in r²SCAN (500 eV) from distorted starts and from the neighbouring charges' structures, and then in HSE06 (450 eV) from the best of those, at Γ. Spin–orbit coupling and zero-point motion are left out. Charged cells have Kumagai and Oba's correction, and vertical levels that of Gake et al., both in our own code, with the film's dielectric constants from perturbation theory in r²SCAN, at Γ in one to three of its cells.", "known_error": "In our tests, mostly on vacancies, H and main-group guests in oxides and nitrides, a site's thermodynamic level in HSE06 moved by 0.05 eV in VASP at the same structures (root mean square), by 0.2 in a cell four times as large, and by 0.2 with 60% more starts, which moved a mean of six sites by 0.1. Most hardly moved, and a few by 1 eV or more. Those starts moved HSE06's vertical levels by 0.4 eV, and formation energies in both HSE06 and r²SCAN by 0.2, apart from two sites in Si₃N₄. Where we compared them, HSE06's gaps of such cells lay from about 1.5 eV under measured ones (SiO₂ and AlN) to about 1 over (Nb₂O₅), so whether a level near an edge is in a real film's gap isn't settled.", "check_against_measurements": "In HSE06, eleven vertical levels in amorphous oxides were 0.9 eV from measured absorption, photoemission and detrapping energies (root mean square), which misses our bar of 0.6, though an absorption also has the attraction that these leave out. The error in a change was 1.2 eV, against 2.1 for predicting none. HSE06's thermodynamic levels in two silicate glasses failed against redox potentials in melts: under 80% of pairs were in order, and changes were worse than predicting none. A melt compensates each charge and these cells don't, and the errors follow the defect's charge, by about 1 eV for each unit.", "definitions": "A level is the Fermi level at which two relaxed charges are equal in energy, whatever barrier lies between them. A vertical level keeps the atoms of its first charge, and has no attraction between electron and hole. Each method's edges are its own highest filled and lowest empty levels of the same cell with nothing added. They can be tail states, and they and the film's own traps can lie on the miscoordinated atoms that a fast quench leaves. U is the level at which a charge gains an electron less that at which it loses one. It is given only at sites where every carrier is on or beside the defect, so its mean needn't be the difference of the mean levels. A carrier counts as spread if under about half of it lies in a sphere of 15 atoms' volume. So small a cell can't hold a shallow, hydrogen-like state. A state with no unpaired electron is spin-restricted. Each method has its own state of each charge, which is the lowest that it found, except that one with a spread carrier has to be 0.7 eV lower to count, and one with a carrier trapped elsewhere 0.5 eV. Charges that weren't tried can be lower, as the film itself can trap further carriers. A bond is any contact within 0.45 Å of the covalent radii's sum that no third atom bridges at over 80°. Formation energies have the Fermi level at the method's own valence edge, and exchange atoms with O₂ molecules. They leave out what the glass itself gained, where undoing the defect shows a gain. An atom's spin or share is that in its Voronoi cell.", "charges_tried": ["+1", "0", "−1", "−2"], "site": "5 of 6", "place_angstrom": [1.94, 9.14, 4.22], "the_host_cells_atoms_by_number_of_bonds_in_r2scan": {"Al": {"4": 6, "5": 8, "6": 6}, "O": {"2": 1, "3": 45, "4": 22, "5": 2}, "Zr": {"5": 1, "6": 5, "7": 12, "8": 2}}, "structure_before_relaxing_made_from_the_r2scan_host": {"lattice_angstrom": [[10.869, -0.009, 0.049], [-0.009, 10.993, -0.006], [0.049, -0.006, 10.431]], "positions_angstrom": {"Al1": [4.54, 2.2, 2.85], "Al2": [7.23, 6.58, 1.4], "Al3": [8.77, 4.85, 7.53], "Al4": [7.01, 7.08, 8.87], "Al5": [2.07, 6.8, 0.19], "Al6": [7.71, 7.57, 6.02], "Al7": [2.4, 2.73, 5.15], "Al8": [10.61, 6.17, 1.85], "Al9": [3.78, 3.19, 8.09], "Al10": [0.81, 1.35, 6.95], "Al11": [2.2, 9.69, 9.17], "Al12": [6.32, 4.21, 2.94], "Al13": [1.89, 7.08, 7.37], "Al14": [0.9, 4.27, 7.18], "Al15": [6.48, 4.08, 9.86], "Al16": [10.73, 0.27, 9.33], "Al17": [2.63, 1.6, 0.32], "Al18": [9.0, 5.16, 4.29], "Al19": [6.86, 0.26, 3.56], "Al20": [4.09, 6.06, 8.89], "O21": [10.3, 10.08, 3.22], "O22": [1.22, 5.75, 6.29], "O23": [7.69, 0.36, 1.95], "O24": [5.91, 7.18, 5.48], "O25": [10.47, 1.78, 8.33], "O26": [1.42, 1.98, 3.73], "O27": [4.53, 3.98, 2.56], "O28": [4.63, 10.39, 7.67], "O29": [9.18, 8.86, 5.87], "O30": [0.25, 7.78, 7.9], "O31": [10.21, 2.39, 2.43], "O32": [8.55, 1.32, 4.14], "O33": [1.42, 8.1, 5.55], "O34": [4.32, 8.1, 2.23], "O35": [5.29, 10.44, 3.0], "O36": [7.63, 3.9, 8.44], "O37": [5.32, 7.36, 8.68], "O38": [1.88, 6.07, 2.02], "O39": [0.51, 9.73, 10.02], "O40": [10.82, 4.63, 1.04], "O41": [3.54, 6.63, 4.18], "O42": [6.42, 0.64, 5.35], "O43": [9.19, 2.91, 10.43], "O44": [3.74, 6.48, 6.97], "O45": [0.26, 7.19, 0.34], "O46": [8.87, 6.48, 2.0], "O47": [2.47, 8.55, 0.35], "O48": [7.41, 9.53, 4.18], "O49": [6.85, 8.86, 7.02], "O50": [2.08, 10.28, 2.38], "O51": [0.95, 1.31, 10.34], "O52": [6.52, 2.17, 9.91], "O53": [3.2, 10.86, 10.04], "O54": [3.78, 2.18, 9.52], "O55": [10.35, 4.6, 8.26], "O56": [3.42, 3.81, 6.41], "O57": [3.84, 1.22, 1.6], "O58": [3.95, 1.98, 4.45], "O59": [6.32, 2.14, 3.16], "O60": [8.75, 4.31, 5.85], "O61": [2.49, 1.23, 6.31], "O62": [0.74, 2.95, 6.05], "O63": [5.01, 1.94, 7.36], "O64": [8.09, 3.92, 3.42], "O65": [10.67, 5.2, 3.64], "O66": [2.02, 3.2, 0.94], "O67": [2.32, 4.39, 4.16], "O68": [6.96, 5.92, 10.2], "O69": [0.12, 7.64, 2.97], "O70": [9.61, 9.98, 8.11], "O71": [7.2, 0.06, 8.56], "O72": [9.12, 0.4, 10.19], "O73": [4.91, 4.48, 8.81], "O74": [3.83, 6.16, 0.27], "O75": [8.26, 1.65, 6.8], "O76": [1.89, 3.52, 8.45], "O77": [9.44, 9.06, 1.13], "O78": [2.25, 6.23, 8.94], "O79": [1.17, 10.76, 7.96], "O80": [8.04, 6.51, 7.5], "O81": [5.61, 10.26, 0.19], "O82": [6.89, 3.91, 1.23], "O83": [6.0, 4.2, 4.88], "O84": [10.73, 0.31, 5.83], "O85": [6.07, 6.02, 2.65], "O86": [2.76, 8.61, 7.89], "O87": [4.41, 9.47, 5.24], "O88": [7.09, 8.33, 1.95], "O89": [8.47, 6.82, 4.56], "O90": [7.97, 8.31, 9.63], "Zr91": [5.14, 0.71, 9.17], "Zr92": [10.55, 0.92, 3.88], "Zr93": [4.37, 0.57, 5.95], "Zr94": [3.9, 10.02, 1.46], "Zr95": [7.96, 10.5, 6.7], "Zr96": [8.28, 1.89, 8.83], "Zr97": [4.37, 5.26, 5.45], "Zr98": [0.68, 9.19, 1.63], "Zr99": [0.15, 9.37, 6.51], "Zr100": [9.99, 8.29, 9.5], "Zr101": [1.05, 3.66, 2.59], "Zr102": [7.61, 10.09, 0.36], "Zr103": [0.35, 3.29, 9.92], "Zr104": [8.88, 8.44, 3.13], "Zr105": [4.71, 8.46, 6.99], "Zr106": [7.42, 2.65, 5.23], "Zr107": [8.27, 2.4, 1.75], "Zr108": [3.98, 5.94, 2.19], "Zr109": [5.53, 8.5, 3.76], "Zr110": [1.43, 6.46, 4.34], "O111": [1.94, 9.14, 4.22]}}, "gap_in_hse06_ev": 4.98, "gap_in_r2scan_ev": 3.8, "levels": [{"charges": "+1/0", "above_valence_edge_in_hse06_ev": 0.6, "below_conduction_edge_in_hse06_ev": 4.37, "above_valence_edge_in_r2scan_ev": -0.09}, {"charges": "0/−1", "above_valence_edge_in_hse06_ev": 2.52, "below_conduction_edge_in_hse06_ev": 2.46, "above_valence_edge_in_r2scan_ev": 1.5}, {"charges": "−1/−2", "above_valence_edge_in_hse06_ev": 1.66, "below_conduction_edge_in_hse06_ev": 3.32, "above_valence_edge_in_r2scan_ev": 0.94}, {"charges": "0/−2", "above_valence_edge_in_hse06_ev": 2.09, "below_conduction_edge_in_hse06_ev": 2.89, "above_valence_edge_in_r2scan_ev": 1.22}], "vertical_levels": [{"from_charge": "+1", "to_charge": "0", "above_valence_edge_in_hse06_ev": 3.43, "below_conduction_edge_in_hse06_ev": 1.55}, {"from_charge": "−1", "to_charge": "−2", "above_valence_edge_in_hse06_ev": 3.68, "below_conduction_edge_in_hse06_ev": 1.29}, {"from_charge": "−2", "to_charge": "−1", "above_valence_edge_in_hse06_ev": 0.24, "below_conduction_edge_in_hse06_ev": 4.74}], "u_by_charge_in_hse06_ev": {"0": 1.91, "−1": -0.86}, "states_in_hse06": [{"charge": "+1", "unpaired_electrons": 1, "carriers": "on or beside the defect", "lowest_of_the_charges_tried_at_fermi_levels": "below 0.60 eV", "formation_energy_in_hse06_ev": -0.27, "formation_energy_in_r2scan_ev": 0.21, "correction_included_in_hse06_ev": 0.19, "bonds_of_the_added_O": "O at 1.30, Zr at 2.67 Å", "O_atoms_that_moved_over_1.2_angstrom_and_may_have_moved_the_defect": 1, "new_bonds_between_anions": ["O50–O111 at 1.30 Å"], "atoms_with_most_spin": [{"atom": "O111", "spin": 0.66}, {"atom": "O50", "spin": 0.28, "from_the_added_atom_angstrom": 1.3, "bonds": "O at 1.30, Zr at 2.19, Zr at 2.31 Å"}], "other_minima": [{"uncorrected_energy_over_this_in_hse06_ev": 0.09, "unpaired_electrons": 1}], "unpaired_electrons_tried_in_either_method": [1, 3], "starts": {"HSE06": 2, "r²SCAN": 20}, "largest_force_ev_per_angstrom": 0.043, "relaxed_positions_of_atoms_that_moved_over_0.15_angstrom": {"Al11": [2.19, 9.83, 9.01], "O47": [2.42, 8.57, 0.69], "O50": [2.18, 10.06, 2.75], "O57": [3.72, 1.12, 1.68], "Zr94": [4.06, 9.96, 1.4], "O111": [2.02, 10.64, 3.9]}}, {"charge": "0", "unpaired_electrons": 0, "carriers": "on or beside the defect", "lowest_of_the_charges_tried_at_fermi_levels": "above 0.60 eV and below 2.09 eV", "formation_energy_in_hse06_ev": 0.33, "formation_energy_in_r2scan_ev": 0.12, "bonds_of_the_added_O": "O at 1.46, Zr at 2.15, Zr at 2.31 Å", "O_atoms_that_moved_over_1.2_angstrom_and_may_have_moved_the_defect": 2, "new_bonds_between_anions": ["O50–O111 at 1.46 Å"], "other_minima": [{"uncorrected_energy_over_this_in_hse06_ev": 1.27, "unpaired_electrons": 0}], "unpaired_electrons_tried_in_either_method": [0, 2], "starts": {"HSE06": 3, "r²SCAN": 25}, "largest_force_ev_per_angstrom": 0.021, "relaxed_positions_of_atoms_that_moved_over_0.15_angstrom": {"Al11": [2.17, 9.87, 8.97], "O21": [10.25, 9.93, 3.34], "O47": [2.41, 8.54, 0.72], "O50": [1.31, 11.16, 1.94], "O51": [0.94, 1.32, 10.15], "Zr92": [10.64, 0.86, 3.71], "O111": [2.11, 10.25, 2.77]}}, {"charge": "−1", "unpaired_electrons": 1, "carriers": "on or beside the defect", "formation_energy_in_hse06_ev": 2.85, "formation_energy_in_r2scan_ev": 1.61, "correction_included_in_hse06_ev": 0.03, "bonds_of_the_added_O": "Zr at 2.04, Zr at 2.12 Å", "O_atoms_that_moved_over_1.2_angstrom_and_may_have_moved_the_defect": 2, "atoms_with_most_spin": [{"atom": "O111", "spin": 0.54}, {"atom": "O50", "spin": 0.47, "from_the_added_atom_angstrom": 2.2, "bonds": "Zr at 1.99, Zr at 2.15 Å"}], "unpaired_electrons_tried_in_either_method": [1], "starts": {"HSE06": 1, "r²SCAN": 17}, "largest_force_ev_per_angstrom": 0.041, "relaxed_positions_of_atoms_that_moved_over_0.15_angstrom": {"O21": [10.22, 9.89, 3.45], "O50": [0.97, 11.24, 1.93], "O51": [0.96, 1.37, 10.11], "Zr92": [10.66, 0.85, 3.68], "O111": [2.32, 9.76, 2.82]}}, {"charge": "−2", "unpaired_electrons": 0, "lowest_of_the_charges_tried_at_fermi_levels": "above 2.09 eV", "formation_energy_in_hse06_ev": 4.51, "formation_energy_in_r2scan_ev": 2.56, "correction_included_in_hse06_ev": 0.27, "bonds_of_the_added_O": "Zr at 1.96, Zr at 1.97 Å", "O_atoms_that_moved_over_1.2_angstrom_and_may_have_moved_the_defect": 2, "unpaired_electrons_tried_in_either_method": [0], "starts": {"HSE06": 2, "r²SCAN": 12}, "largest_force_ev_per_angstrom": 0.022, "relaxed_positions_of_atoms_that_moved_over_0.15_angstrom": {"O21": [10.28, 9.81, 3.71], "O31": [10.14, 2.62, 2.6], "O34": [4.49, 8.02, 2.12], "O43": [9.22, 2.77, 10.48], "O50": [0.39, 11.31, 1.9], "O51": [1.02, 1.37, 10.08], "O57": [3.73, 1.14, 1.68], "O70": [9.59, 10.07, 7.97], "O72": [9.1, 0.24, 10.1], "Zr92": [10.59, 0.88, 3.7], "Zr98": [0.69, 9.43, 1.8], "Zr99": [0.06, 9.43, 6.36], "O111": [2.41, 9.72, 2.72]}}]}